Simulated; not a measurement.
{"formula": "RbLiSi2O5", "space_group": "P2_1", "property": "spin–orbit splittings at the band edges", "method": {"name": "r²SCAN with spin–orbit coupling", "program": "dft", "known_error": "In our tests on 11 semiconductors with no atom heavier than tellurium, r²SCAN's split-off energies were typically 5% under the measured ones (in Carrier and Wei, arXiv:cond-mat/0403409), while its gaps are usually too narrow, and its spin splittings have had only one test against measurement (Sakano et al., arXiv:1205.3005)."}, "notes": ["The bands, and so the gap, were made self-consistent with spin–orbit coupling, with no atom moved.", "Coordinates of k are in the reciprocal axes of the conventional cell.", "The remaining notes are on the crystal's structure and ground state.", "The gap in r²SCAN is typically 20 to 30% too narrow, by our tests."], "values": {"r²SCAN_gap_without_the_coupling_eV": 5.53, "r²SCAN_gap_with_the_coupling_eV": 5.53, "valence_top_at": "near k = (0.42, 0.08, 0.42)", "conduction_bottom_at": "Γ", "valence_spin_splitting_meV": 1, "valence_spin_splitting_coefficient_α_eV_Å": "under 0.05", "conduction_spin_splitting_meV": 0, "conduction_spin_splitting_coefficient_α_eV_Å": "under 0.05"}, "structure": {"cell": {"a": 6.086, "b": 4.861, "c": 8.263, "beta": 94.45}, "sites": [["Rb", "2a", 0.0382, 0, 0.1834], ["Li", "2a", 0.1293, 0.9947, 0.5908], ["Si", "2a", 0.3702, 0.4743, 0.4356], ["Si", "2a", 0.4445, 0.0515, 0.8915], ["O", "2a", 0.1492, 0.3481, 0.4895], ["O", "2a", 0.2009, 0.9946, 0.8205], ["O", "2a", 0.3675, 0.4887, 0.2373], ["O", "2a", 0.4086, 0.7948, 0.5002], ["O", "2a", 0.48, 0.3759, 0.944]], "relaxed_in": "r²SCAN", "starting_structure": "a guess, made by putting other elements into another crystal's structure, and relaxing or resizing it with learned potentials"}, "ground_state": {"method": "r²SCAN", "program": "dft", "energy_above_hull_meV_per_atom": 0, "magnetic_order": "none"}, "notes_on_the_results": {"notes": ["Without the coupling, neither edge is a threefold level that lies clear of the other bands, so no split-off energy is given.", "Spins at the valence edge: the band's two branches lie 1.0 meV apart. The edge lies 0.155 Å⁻¹ from the zone-boundary point k = (0.5, 0, −0.5), where time reversal makes them meet, and under 1 meV higher than the band there. Near that point they have no splitting that is linear in k, or one with a coefficient under 0.05 eV Å. The fit gives about 0.008, which is too small to be resolved here.", "Spins at the conduction edge: the band's two branches lie within 1 meV of each other. Near Γ they have no splitting that is linear in k, or one with a coefficient under 0.05 eV Å."]}, "run_times": {"this_property": ["r²SCAN+SOC single point with band energies (18 atoms, 36 k-points, with a search for the band edges over many further k-points): 82 s on 16 vCPUs (Intel Xeon)."]}}